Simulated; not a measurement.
{"formula": "BaP2", "space_group": "C2/m", "property": "Bader charges", "method": {"name": "r²SCAN+rVV10, with Bader's analysis of the density", "program": "our DFT code", "known_error": "In our tests on over 100 crystals, our DFT code's and VASP's mean charges of an element differed by 0.01 e in the median, and by about 0.3 e at most, in perchlorates, where our DFT code's match a calculation with all the electrons."}, "notes": ["Sites are numbered by element in the order of the structure's list, and are given only where an element's atoms differ by 0.05 e or more.", "A Bader charge is not an oxidation state: in a salt it's usually smaller, and in an alloy it also counts how the atoms share the space.", "Our own script averages the atoms' charges, and gives any maximum of the density on a bond between two like atoms of a non-metal or metalloid to those atoms."], "caution": "The crystal's structure or ground state is in some doubt; see the notes after the results.", "values": {"mean_charges_e": {"Ba": 1.39, "P": -0.7}, "charges_of_unlike_sites_e": {"P1": -0.87, "P2": -0.52}, "mean_basin_volumes_Å3": {"Ba": 29.3, "P": 32.9}}, "structure": {"cell": {"a": 10.411, "b": 4.783, "c": 9.124, "beta": 122.73}, "sites": [["Ba", "4i", 0.2354, 0, 0.2567], ["P", "4i", 0.4243, 0, 0.6689], ["P", "4i", 0.434, 0, 0.059]], "relaxed_in": "r²SCAN+rVV10", "starting_structure": "a calculated one from the Alexandria database"}, "ground_state": {"method": "r²SCAN+rVV10", "program": "our DFT code", "energy_above_hull_meV_per_atom": 134, "magnetic_order": "none"}, "notes_on_the_results": {"notes": ["The remaining notes are on the crystal's structure and ground state.", "The crystal lies 134 meV per atom above another structure of this formula, one from the Materials Project in space group P2_1/c.", "In r²SCAN+rVV10, a gap as narrow as this crystal's is often half the real one, or less."]}, "run_times": {"this_property": ["Our DFT code, r²SCAN+rVV10 single point with Bader charges (6 atoms, 240 k-points): 29 s on 4 vCPUs (Intel Xeon)."]}}